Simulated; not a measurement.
{"formula": "La3PtGa3", "space_group": "Imm2", "property": "orbital make-up of the electronic states", "method": {"name": "r²SCAN, with Löwdin's projections of the states", "program": "our DFT code", "known_error": "In our tests on 61 crystals, our DFT code and VASP agreed within 0.05 eV on a centre and 1 point on a share nine times in ten, but another choice of orbitals often changes a share by 10 to 60% of itself, and typically moves a centre by 0.1 eV, or by 0.3 for an early metal's d and 0.7 for a metal's p."}, "notes": ["Our DFT code projects the states on free atoms' orbitals, made orthogonal by Löwdin's method, and our own script averages over energy, so counts and shares are approximate.", "A shell's centre is the mean energy of the middle 80% of its filled states, over all its element's atoms, and its marks are the means around their 10% and 90% points. Its count includes its share of the bonds, so a formally empty shell has one too.", "Energies are from the Fermi level, and states are counted down to −12 eV, or −17 for La 5d, Ga 4s and Ga 4p. A shell may have gaps between its marks, so its centre is a mean and needn't be a level. Weight in a distant band can pull a mark far out, and the centre too.", "Densities of states are of both spins, and are converged to about 5%, except beside narrow peaks and in dips. Those at the Fermi level are averaged over about 0.1 eV, so beside a steep edge they take in its tail.", "The rest of the states lies in shells that aren't named, such as most elements' outer s, or in no orbital, as between the atoms. Most metals' empty p shells aren't projected on, so their neighbours' counts and shares take in part of that weight.", "The d shell of La is wide enough to take in part of the neighbours' states, so its weight in the filled states and at the Fermi level can be too high.", "The f shell of La is empty in the free atom, so its count is mixed in from other states, and its weight in the filled states and at the Fermi level depends much on the projection.", "These states are calculated without spin–orbit coupling, which would split Pt 5d."], "caution": "The crystal's structure or ground state is in some doubt; see the notes after the results.", "structure": {"cell": {"a": 4.424, "b": 4.375, "c": 18.854}, "sites": [["La", "2a", 0, 0, 0], ["La", "2a", 0, 0, 0.3672], ["La", "2b", 0, 0.5, 0.1816], ["Pt", "2b", 0, 0.5, 0.6114], ["Ga", "2a", 0, 0, 0.5434], ["Ga", "2a", 0, 0, 0.8217], ["Ga", "2b", 0, 0.5, 0.7448]], "relaxed_in": "r²SCAN", "starting_structure": "a calculated one from the Alexandria database"}, "values": {"filled_shells": {"La 5d": {"electrons_per_atom": 2.0, "centre_eV": -1.76, "lower_mark_eV": -5.8, "upper_mark_eV": -0.2}, "La 4f": {"electrons_per_atom": 0.1, "centre_eV": -1.39, "lower_mark_eV": -4.4, "upper_mark_eV": -0.1}, "Pt 5d": {"electrons_per_atom": 8.9, "centre_eV": -3.53, "lower_mark_eV": -4.5, "upper_mark_eV": -2.4}, "Ga 4s": {"electrons_per_atom": 1.1, "centre_eV": -6.19, "lower_mark_eV": -7.7, "upper_mark_eV": -2.6}, "Ga 4p": {"electrons_per_atom": 2.2, "centre_eV": -1.81, "lower_mark_eV": -5.1, "upper_mark_eV": -0.2}}, "states_at_the_fermi_level_per_eV_per_atom": 0.96, "mean_states_per_eV_per_atom_in_ranges_from_the_fermi_level": {"−1.5 to 0 eV": 0.79, "−0.3 to 0 eV": 1.11, "0 to 0.3 eV": 0.92, "0 to 1.5 eV": 0.76}, "shares_at_the_fermi_level_percent": {"La 5d": 50, "Ga 4p": 32, "Pt 5d": 6, "La 4f": 5, "Ga 4s": 1, "the rest": 6}, "states_at_the_fermi_level_per_eV_per_atom_of_its_element": {"La 5d": 1.12, "La 4f": 0.11, "Pt 5d": 0.39, "Ga 4s": 0.025, "Ga 4p": 0.71}}, "ground_state": {"method": "r²SCAN", "program": "our DFT code", "energy_above_hull_meV_per_atom": 79, "magnetic_order": "ferromagnetic", "kind_of_order_is_decided_in_this_method": false}, "notes_on_the_results": {"notes": ["Within 1.5 eV of the Fermi level the density of states, per eV and atom and averaged over about 0.1 eV, is highest (1.18) at −0.15 eV. It stays above half of that from −1.03 to +1.18 eV. Within 1.5 eV of the Fermi level it is lowest (0.58) at +1.25 eV.", "The remaining notes are on the crystal's structure and ground state.", "The magnetic order is undecided, since the lowest states are too close to rank with confidence. DFT often gives a metal weak moments that the real one lacks, so this one's may not be real."]}, "run_times": {"this_property": ["Our DFT code, r²SCAN single point with density of states (7 atoms, 8×8×8 k-mesh, 16×16×16 k-mesh for the density of states, spin-polarised): 1.9 min on 16 vCPUs (AMD EPYC)."]}}